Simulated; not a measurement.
{"formula": "C10H18FNO3", "space_group": "P2_1", "property": "effective masses", "method": {"name": "r²SCAN+rVV10 without spin–orbit coupling or phonons, as the bare bands' conductivity masses, averaged over each edge's carriers at 300 K", "program": "The DFT code and BoltzTraP2 26.3.1"}, "notes": ["A carrier's mass is the harmonic mean over directions.", "The distance to the next band is the least at one k-point, among the states within 0.1 eV of the edge.", "A density-of-states mass gives the effective density of states at 300 K, and can lie under the conductivity mass where a band isn't parabolic.", "Values are capped at 50 mₑ. A heavier mass is only rough, and the interpolation's noise can make it far too light.", "Coordinates of k are in the reciprocal axes of the conventional cell.", "The remaining notes are on the crystal's structure and ground state.", "In a crystal of molecules, the gap in r²SCAN+rVV10 was typically 35 to 45% narrower than by G₀W₀ in our tests."], "caution": "Some of these results are doubtful; see the notes after them.", "values": {"electron_mass_mₑ": 1.3, "electron_masses_by_direction_mₑ": {"along b": 1.1, "at 5° from [10−1]": 1.1, "along [101]": 1.9}, "electron_density_of_states_mass_mₑ": 1.3, "effective_density_of_conduction_states_at_300_K_per_cm3": 3.7e+19, "conduction_bottom_at": "Γ", "distance_to_the_next_conduction_band_eV": 0.38, "hole_mass_mₑ": 11, "hole_masses_by_direction_mₑ": {"normal to the bc plane": 7.7, "along b": 8.7, "along c": "over 50"}, "hole_density_of_states_mass_mₑ": 8.4, "effective_density_of_valence_states_at_300_K_per_cm3": 6.2e+20, "valence_top_at": "zone-boundary point k = (0.5, 0, 0)", "distance_to_the_next_valence_band_eV": 0.0}, "structure": {"cell": {"a": 7.69, "b": 8.58, "c": 8.249, "beta": 96.82}, "sites": [["C", "2a", 0.0668, 0, 0.2338], ["C", "2a", 0.1188, 0.4335, 0.0171], ["C", "2a", 0.1421, 0.1169, 0.6583], ["C", "2a", 0.2012, 0.5698, 0.1169], ["C", "2a", 0.2123, 0.0965, 0.4953], ["C", "2a", 0.2571, 0.5145, 0.7784], ["C", "2a", 0.2543, 0.2534, 0.4248], ["C", "2a", 0.3487, 0.6481, 0.8739], ["C", "2a", 0.3677, 0.9861, 0.5119], ["C", "2a", 0.3726, 0.6197, 0.0572], ["H", "2a", -0.008, 0.4025, 0.0534], ["H", "2a", 0.0304, 0.1962, 0.6453], ["H", "2a", 0.1019, 0.0047, 0.7033], ["H", "2a", 0.11, 0.6682, 0.1057], ["H", "2a", 0.1386, 0.3282, 0.4146], ["H", "2a", 0.2044, 0.3307, 0.0318], ["H", "2a", 0.2253, 0.5391, 0.2461], ["H", "2a", 0.2443, 0.1648, 0.7475], ["H", "2a", 0.2283, 0.5464, 0.6506], ["H", "2a", 0.2995, 0.2407, 0.3052], ["H", "2a", 0.329, 0.8717, 0.5532], ["H", "2a", 0.3445, 0.4135, 0.7887], ["H", "2a", 0.3575, 0.3087, 0.507], ["H", "2a", 0.3526, 0.8318, 0.1398], ["H", "2a", 0.422, 0.9731, 0.3968], ["H", "2a", 0.468, 0.0334, 0.6037], ["H", "2a", 0.47, 0.5261, 0.0796], ["H", "2a", 0.475, 0.6727, 0.8308], ["O", "2a", 0.0614, 0.0276, 0.3932], ["O", "2a", 0.2015, 0.993, 0.1669], ["O", "2a", 0.4442, 0.7525, 0.1425], ["N", "2a", 0.0956, 0.4747, 0.8447], ["F", "2a", 0.2451, 0.7832, 0.8436]], "relaxed_in": "r²SCAN+rVV10", "starting_structure": "a measured one from the Crystallography Open Database"}, "ground_state": {"method": "r²SCAN+rVV10", "program": "dft", "energy_above_hull_meV_per_atom": 154, "magnetic_order": "none"}, "notes_on_the_results": {"notes": ["Holes, whose edge lies at the zone-boundary point k = (0.5, 0, 0): 7.74 mₑ normal to the bc plane, 8.70 along b and 60 along c, with a harmonic mean of 11.5. Their density-of-states mass, with all bands and valleys, is 8.44 mₑ. At the edge's own wavevector, the next band lies 0.16 eV lower. Among the states within 0.1 eV of the edge, that vertical distance falls to zero.", "A check of the slopes at some points suggests that the interpolation makes the holes about 11% too heavy.", "The remaining notes are on the crystal's structure and ground state.", "Its volume ends 5% smaller than in the measured structure from which it began. The calculation leaves out thermal and zero-point expansion."], "on_the_method": {"known_error": "We have no test on crystals of molecules or on bands as narrow as its holes', whose masses depend strongly on the functional, and whose real carriers often hop as small polarons."}}, "run_times": {"this_property": ["r²SCAN+rVV10 single point with band energies, 5 runs (66 atoms, 3×3×3 k-mesh): from 23 s (bands at 33 k-points) to 2.0 min (bands at 320 k-points) on 16 vCPUs (AMD EPYC), summing to 5.8 min.", "BoltzTraP2, band interpolation and Boltzmann transport (66 atoms, 4 bands, 397 irreducible k-points): 4 s on 4 vCPUs (AMD EPYC).", "Together these used 93 vCPU-minutes."]}}